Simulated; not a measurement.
{"material": "amorphous Si₅₂B₃₄Mg₁₄ oxide", "nominal_atomic_percent": {"B": 12.64, "Mg": 5.2, "O": 62.83, "Si": 19.33}, "how_its_cells_were_made": "The learned potential PET-MAD-S 1.6 cooled 6 melts of about 98 atoms (starting temperature 4000 to 4400 K) at 110 to 120 K/ps, with its pressure corrected to DFT's, to 45% of their starting temperature, and then to 300 K in a few ps. VASP, in r²SCAN+rVV10 without spin, then relaxed each glass's atoms and volume at 0 K. Springs kept the hot anions from pairing. So fast a quench leaves more disorder than a real glass has, and the composition may really crystallise or unmix.", "caution": "Some of these results are doubtful; see the notes after them.", "cell": "Number 2 of 6. One cell's values scatter about the glass's.", "atoms_in_the_cell": {"B": 12, "Mg": 5, "O": 61, "Si": 19}, "structure": {"method": "A learned potential's quench, last relaxed in r²SCAN+rVV10 by our DFT code.", "cubic_cell_side_angstrom": 10.751, "positions_angstrom": {"B": [[0.04, 5.85, 9.89], [0.07, 7.66, 3.41], [4.46, 1.15, 7.18], [9.8, 0.57, 3.23], [2.05, 3.13, 5.25], [4.53, 5.56, 8.84], [6.95, 7.87, 3.75], [2.97, 0.8, 5.18], [4.86, 10.43, 10.69], [8.15, 4.1, 6.59], [5.23, 1.67, 9.47], [6.14, 2.31, 2.7]], "Mg": [[6.14, 8.19, 9.29], [2.55, 3.11, 8.46], [9.2, 9.77, 7.9], [4.03, 0.36, 2.44], [9.52, 7.19, 6.1]], "O": [[1.4, 8.6, 0.29], [7.49, 9.11, 3.81], [8.13, 0.82, 7.77], [2.61, 6.79, 1.88], [0.32, 7.19, 7.16], [5.26, 6.57, 8.73], [0.79, 2.64, 7.78], [0.13, 0.57, 0.49], [5.46, 1.33, 3.23], [6.49, 2.18, 9.24], [9.91, 7.3, 4.27], [9.86, 10.37, 4.2], [2.26, 10.71, 9.84], [9.13, 2.81, 9.17], [4.26, 1.76, 8.41], [1.19, 8.53, 3.66], [4.4, 9.88, 1.06], [6.67, 7.29, 2.56], [2.31, 8.68, 6.07], [0.98, 3.65, 2.12], [7.39, 7.25, 0.08], [2.85, 3.8, 6.16], [9.45, 4.07, 6.94], [3.76, 8.04, 3.88], [7.91, 5.11, 1.67], [9.76, 6.74, 9.92], [0.04, 7.19, 2.1], [2.58, 5.86, 4.53], [5.53, 3.29, 1.92], [5.53, 5.65, 0.72], [7.38, 2.98, 6.38], [3.86, 4.49, 8.92], [9.49, 4.13, 3.49], [3.37, 0.74, 6.48], [0.01, 9.67, 8.94], [8.77, 9.02, 6.19], [5.4, 9.88, 9.59], [2.3, 8.32, 8.61], [2.84, 6.31, 7.08], [9.27, 9.07, 0.49], [0.05, 4.77, 9.08], [6.93, 4.74, 4.06], [4.83, 1.17, 10.64], [0.92, 3.67, 4.77], [2.98, 10.48, 4.29], [2.48, 1.96, 4.66], [5.69, 0.98, 6.67], [8.07, 8.54, 8.87], [1.7, 2.6, 10.38], [2.44, 1.46, 1.54], [1.1, 6.0, 10.73], [4.94, 5.34, 5.79], [6.63, 7.22, 4.93], [4.51, 5.49, 3.01], [3.31, 4.15, 1.04], [8.36, 0.6, 10.37], [10.55, 1.69, 3.37], [7.51, 2.58, 2.83], [7.6, 5.37, 6.42], [9.01, 0.34, 2.14], [7.78, 0.56, 5.22]], "Si": [[0.08, 3.26, 3.43], [7.24, 1.37, 6.47], [8.46, 9.86, 4.87], [7.97, 4.12, 2.98], [9.4, 10.67, 0.65], [6.44, 5.66, 5.27], [2.5, 8.9, 4.5], [1.83, 7.61, 7.22], [10.3, 3.5, 8.22], [4.72, 4.62, 1.66], [6.9, 6.32, 1.3], [1.28, 7.2, 1.06], [1.62, 0.99, 0.12], [1.42, 9.29, 9.55], [8.75, 7.94, 10.19], [2.14, 3.1, 1.16], [3.32, 5.37, 5.89], [3.35, 6.58, 3.28], [8.02, 1.65, 9.22]]}}, "density": {"method": "The volume that VASP's r²SCAN+rVV10 gave after the learned potential's quench.", "known_error": "It was 4% from the measured density (root mean square) in 45 oxide glasses and dense films.", "g_per_cm3": 2.35}, "thermal_conductivity": {"method": "Calculated by the harmonic theory of Allen and Feldman, in r²SCAN+rVV10 without spin, by our plane-wave PAW DFT code. That relaxed the cell's atoms again at its volume, to 0.003 eV/Å, and found its force constants by perturbation theory, at 500 eV and Γ. They were interpolated to 4×4×4 wavevectors, with the long-ranged forces of the Born charges. A mode's diffusivity sums its couplings to the others by the heat flux, and we gave that sum's delta function a Gaussian's standard deviation of 1.6 meV, which is four spacings of the lower half of the modes. The modes have Bose–Einstein statistics, and the structure is frozen at every temperature. Anharmonicity, the long free paths of sound waves, any electrons' heat and a film's interfaces are left out.", "known_error": "It usually reads low, and it failed its check on films. For about 55 bulk oxide glasses at room temperature, it gave a median 0.8 of the measured value, and 0.65 to 1.1 for eight in ten. About a quarter of those were measured as diffusivities, which we multiplied by our own heat capacities. For 19 oxide and nitride films the median was 0.8 too, but that range was 0.5 to 1.6, and it predicted the changes between one laboratory's films no better than assuming none. In–Zn and In–Ga–Zn oxides read 0.45 to 0.75, and no oxide of Hf or Zr could be checked. Other temperatures are nearly unchecked, and the cold values can be much lower still, as Si₃N₄'s was at 100 K.", "cautions": ["Some of these results are doubtful; see the notes after them."], "at_300_k_w_per_m_k": 0.835, "along_x_y_and_z_at_300_k_w_per_m_k": [0.861, 0.876, 0.767], "by_temperature_w_per_m_k": {"100 K": 0.42, "150 K": 0.579, "200 K": 0.692, "250 K": 0.773, "300 K": 0.835, "400 K": 0.921, "500 K": 0.976, "600 K": 1.01}, "notes_on_the_results": {"cautions": ["In this cell, some interpolated modes away from Γ are imaginary, and are left out."]}}, "dielectric_response": {"method": "Perturbation theory in r²SCAN+rVV10 by our DFT code, on a shifted 2×2×2 mesh, with the ions' part from the harmonic modes at Γ. One soft mode can dominate that part in a cell.", "known_error": "These weren't themselves checked against measurements. In 356 oxide cells both constants were a median 2% above those of a method in VASP, whose static constant erred by about 25% against measured oxides. That one was 1.6 to 1.8 times too high for five of nine films with much La or Zr, and only 0.4 to 0.6 of the four highest measured constants, those of Nb₂O₅, SrTa₂O₆, LaLuO₃ and a bismuth borate.", "electronic_dielectric_constant": 2.33, "static_dielectric_constant": 5.04, "mean_born_charges_e": {"B": 2.2, "Mg": 2.06, "O": -1.61, "Si": 3.25}}, "notes_on_the_results": {"caution": ["In this cell, as last relaxed in r²SCAN+rVV10 by our DFT code, boron has only two neighbours within 2 Å at 1 of 12 sites. The learned potential's fast quench often leaves such atoms, which a real glass needn't have. In r²SCAN+rVV10, cells with them typically have a harmonic mode at 1,800 to 2,100 cm⁻¹, which cells without them lack."]}, "run_times": ["r²SCAN+rVV10 relaxation, perturbation theory with a field and Allen–Feldman sums in our DFT code (97 atoms): 374 s on 16 vCPUs (AMD EPYC)."]}